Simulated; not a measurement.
{"formula": "Cd5SeS4", "space_group": "R3m", "property": "Seebeck coefficient against doping and temperature", "of": {"carriers": "holes"}, "method": {"name": "Boltzmann equation at a constant relaxation time, on HSE06's bands with spin–orbit coupling, as our own script fitted them to its levels and r²SCAN's", "program": "The DFT code and BoltzTraP2 26.3.1", "known_error": "In our only tests with gaps over 1 eV in r²SCAN, on three oxides and TiCoSb, whose gaps reach 2.2 eV, it fell short of all 14 measured coefficients, typically by a third. Our checks add no k-points between the lines that a note describes, so a value can occasionally be off by several times what they show, above all where many bands cross near an edge, as in a supercell."}, "notes": ["Each mass is that of one parabolic band with as many holes and the same conductivity or Seebeck coefficient.", "While one sign of carrier conducts, the coefficient depends on how the relaxation time changes with energy, and not on its length. The second set of values has scattering in proportion to the density of states, which in doped crystals missed measurements by more, nearly always falling short, and sometimes had the wrong sign.", "Doping only moves the Fermi level in the static crystal's bands, which is crude at 10²¹ per cm³. Phonon drag and polarons are left out, and whether the crystal can be so doped or so heated isn't calculated.", "The remaining notes are on the crystal's structure and ground state.", "The gap in r²SCAN+rVV10 is typically 20 to 30% too narrow, by our tests."], "caution": "Some of these results are doubtful; see the notes after them.", "values": {"net_doping_per_cm3": [1e+18, 1e+19, 1e+20, 1e+21], "seebeck_coefficient_microvolt_per_K": {"300 K": [430, 233, 66, 26], "600 K": [512, 316, 141, 57], "900 K": [580, 383, 203, 88]}, "seebeck_coefficient_with_scattering_by_density_of_states_microvolt_per_K": {"300 K": [406, 208, 31, 10], "600 K": [470, 272, 87, 21], "900 K": [519, 322, 135, 31]}, "seebeck_coefficient_by_axis_microvolt_per_K": {"a": {"300 K": [430, 233, 66, 23], "600 K": [512, 316, 141, 51], "900 K": [578, 382, 201, 80]}, "c": {"300 K": [null, null, null, 176], "600 K": [null, null, null, 236], "900 K": [null, null, null, 241]}}, "conductivity_over_relaxation_time_1e18_per_ohm_m_s": {"300 K": [0.045, 0.43, 3.0, 20], "600 K": [0.033, 0.32, 2.6, 19], "900 K": [0.027, 0.27, 2.4, 18]}, "conductivity_over_relaxation_time_by_axis_1e18_per_ohm_m_s": {"a": {"300 K": [0.067, 0.65, 4.5, 29], "600 K": [0.049, 0.48, 4.0, 28], "900 K": [0.04, 0.4, 3.6, 26]}, "c": {"300 K": [null, null, null, 0.79], "600 K": [null, null, null, 1.8], "900 K": [null, null, null, 2.7]}}, "undoped_seebeck_coefficient_microvolt_per_K": {"900 K": -664}, "undoped_seebeck_coefficient_with_scattering_by_density_of_states_microvolt_per_K": {"900 K": -898}, "undoped_seebeck_coefficient_by_axis_microvolt_per_K": {"a": {"900 K": -534}, "c": {"900 K": -991}}, "undoped_conductivity_over_relaxation_time_1e18_per_ohm_m_s": {"900 K": 0.00018}, "undoped_conductivity_over_relaxation_time_by_axis_1e18_per_ohm_m_s": {"a": {"900 K": 0.00019}, "c": {"900 K": 0.00015}}, "undoped_carriers_of_each_sign_per_cm3": {"900 K": 1000000000000000.0}, "fermi_level_below_the_valence_band_top_eV": {"300 K": [-0.08, -0.01, 0.09, 0.39], "600 K": [-0.21, -0.08, 0.07, 0.39], "900 K": [-0.36, -0.18, 0.03, 0.37]}, "conductivity_mass_in_electron_masses": {"300 K": [0.63, 0.65, 0.93, 1.4], "600 K": [0.85, 0.87, 1.1, 1.5], "900 K": [1.0, 1.1, 1.2, 1.5]}, "seebeck_mass_in_electron_masses": {"300 K": [0.61, 0.59, 0.49, 0.85], "600 K": [0.58, 0.58, 0.6, 0.96], "900 K": [0.65, 0.66, 0.71, 1.0]}, "highest_power_factor_over_relaxation_time_1e10_W_per_m_K2_s": {"300 K": 2.5, "600 K": 7.2, "900 K": 14}, "doping_at_that_power_factor_per_cm3": {"300 K": 5e+20, "600 K": 5e+20, "900 K": 1e+21}, "seebeck_coefficient_at_that_power_factor_microvolt_per_K": {"300 K": 50, "600 K": 82, "900 K": 88}, "with_a_coefficient_of_at_least_100_microvolt_per_K": {"highest_power_factor_over_relaxation_time_1e10_W_per_m_K2_s": {"300 K": 2.5, "600 K": 6.1, "900 K": 14}, "doping_at_that_power_factor_per_cm3": {"300 K": 2e+19, "600 K": 3e+20, "900 K": 7e+20}, "seebeck_coefficient_at_that_power_factor_microvolt_per_K": {"300 K": 175, "600 K": 100, "900 K": 101}}, "gap_of_these_bands_eV": 1.6}, "structure": {"cell": {"a": 4.171, "c": 51.13}, "sites": [["Cd", "3a", 0, 0, 0], ["Cd", "3a", 0, 0, 0.1965], ["Cd", "3a", 0, 0, 0.3987], ["Cd", "3a", 0, 0, 0.5955], ["Cd", "3a", 0, 0, 0.7976], ["Se", "3a", 0, 0, 0.6471], ["S", "3a", 0, 0, 0.0494], ["S", "3a", 0, 0, 0.2461], ["S", "3a", 0, 0, 0.4483], ["S", "3a", 0, 0, 0.8472]], "relaxed_in": "r²SCAN+rVV10", "starting_structure": "a calculated one from the Alexandria database"}, "ground_state": {"method": "r²SCAN+rVV10", "program": "dft", "energy_above_hull_meV_per_atom": 7, "magnetic_order": "none"}, "notes_on_the_results": {"notes": ["The bands are r²SCAN's, corrected by a fit to HSE06's own levels at 34 k-points. Near the edges the fit misses a point that is left out of it by about 1 meV, on average.", "The bands have a gap of 1.60 eV, against a gap of 1.11 eV in r²SCAN with spin–orbit coupling.", "The sums count the calculated bands' states within 1.2 eV of the band edges, with BoltzTraP2's limit on the Fermi function's argument (fd._FD_XMAX) set to 60. For the second set, our script finds the mean squared velocity at each energy in bins of 0.005 meV, on up to eight randomly shifted k-meshes.", "BoltzTraP2 interpolated the bands from 325 k-points that symmetry leaves distinct, and misses further points near the edges by about 1 meV. The crystal's lattice planes lie up to 17.0 Å apart, so each k-point near a band edge was put on a line of 16 across the zone, at right angles to those planes. As a check, the sums were repeated with lines of half as many, and with a Fourier series that is smoother from one line to the next, each time with other random shifts. That changes the given tables of Seebeck coefficients and conductivities by 3% or less, with a coefficient's size taken as at least 86 μV/K and at most 500. The values along an axis are null wherever it conducts under 2% as well as the best, since the fit's errors of a few meV can exceed the bands' own dispersion along it.", "The undoped values hang on the gap, and the coefficient above all on the assumption that electrons and holes have the same relaxation time. At 900 K they hold only for a perfect crystal, since a real one's defects can outnumber so few carriers. At 300 and 600 K so few carriers cross the gap that they aren't given.", "The values without an axis are for grains of all orientations side by side. It can conduct under 5% as well along c as it does at best, so the coefficient there is of little use.", "The highest power factor is sought among the dopings of 10¹⁷ to 10²¹ per cm³ that give the coefficient the carriers' own sign, and leave the Fermi level within 0.5 eV of the gap. At 900 K it is still rising at one of those limits. At 300, 600 and 900 K its coefficient is under 100 μV/K in size, so the carriers' own conduction of heat would leave a poor thermoelectric."]}, "run_times": {"this_property": ["r²SCAN single point, 2 runs (10 atoms): 6 s (49 k-points) and 14 s (196 k-points) on 4 vCPUs.", "r²SCAN single point with band energies, 2 runs (10 atoms, 49 k-points): 8 s (bands at 3 k-points) and 13 s (bands at 28 k-points) on 4 vCPUs.", "r²SCAN+SOC single point with band energies, 6 runs (10 atoms, 49 k-points): from 18 s (bands at 24 k-points) to 57 s (bands at 91 k-points) on 16 vCPUs, summing to 4.0 min.", "r²SCAN+SOC single point with band energies (10 atoms, 49 k-points, bands at 4 k-points): 29 s on 4 vCPUs (AMD EPYC).", "Gaussian-process model of a hybrid's correction to the bands, 3 runs: 1 to 2 s each on 4 vCPUs (AMD EPYC), summing to 5 s.", "HSE06+SOC single point with band energies, 2 runs (10 atoms, 16 k-points, light settings): 4.9 min (bands at 18 k-points) and 8.7 min (bands at 12 k-points) on 16 vCPUs.", "BoltzTraP2, band interpolation and Boltzmann transport, 3 runs (10 atoms, 22 bands): from 8 s (173 irreducible k-points) to 21 s (325 irreducible k-points) on 4 vCPUs (AMD EPYC), summing to 47 s.", "Together these used 4.8 vCPU-hours."]}}